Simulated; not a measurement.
{"material": "P-3m1 Sc₂C(0001) on C2/m TaSb₂(20-1)", "family": "joints between two conductors", "design": {"substrate": "TaSb2", "film": "Sc2C", "fit": 1}, "method": "One abrupt interface between two stoichiometric slabs in vacuum, at 0 K, with the film strained to the substrate. Indices are on the axes of each space group's standard setting. Each crystal was relaxed beforehand in r²SCAN+rVV10 in VASP. The learned potential PET-MAD ranked its faces and endings, and with D3 chose the arrangement, and but for magnetic metals and some other magnets set the film's thinning and inner displacements and each slab's far face, which DFT holds as they are. r²SCAN+rVV10 in our DFT code (PAW, 480 eV, dipole correction) relaxed up to 6 Å on each side of the interface, and the same atoms of each slab alone, for up to three pairs of endings. The values are those of the pair with the highest work of separation less the cost of its two cuts, which is the potential's less what the bare slabs gain in DFT.", "check_against_measurements": {"summary": "The works were compared with published values for 30 pairs. The 6 pairs of solid elements, whose values rest on estimated surface energies, were 0.27 J/m² off (root mean square), but the 24 of a metal on a carbide, nitride or boride, mostly measured as liquid drops and then raised by 28% (the median by which the solid metals' calculated surface energies exceed their liquids' measured surface tensions), were 1.3 J/m² too high on average, and their differences hardly beat predicting none (1.15 against 1.26 J/m²). The work functions of 41 faces, nearly all of elements, were 0.31 eV off, and 0.11 eV too low on average. Works between other compounds, and the distance, are unchecked. About a fifth of the library was added after this comparison: most of its magnets, ordered alloys and semimetals, every crystal of over 24 atoms, and those with Pr, Nd or a noble gas.", "properties": {"work of separation": {"bar": "missed, with an error in a change of 1.18 J/m², against a bar of 0.45 and 1.44 for predicting no change", "least_change_taken_as_resolved": "1.45 J/m²"}, "contact potential": {"bar": "missed, with an error in a change of 0.41 eV, against a bar of 0.30 and 0.82 for predicting no change", "least_change_taken_as_resolved": "0.45 eV"}}}, "warnings": ["Nothing tests how far the two crystals would react in time, or whether this interface could be grown. Other faces, endings or oxygen contents can give very different values."], "caution": "Some of these results are doubtful; see the notes after them.", "substrate": {"formula": "TaSb2", "space_group": "C2/m", "lattice_lengths_A": [10.245, 3.672, 8.328], "face": "(20-1)", "cells_in_the_ending": 1, "outer_planes_before_relaxing": "Sb, Sb at 0.3 Å, Ta at 1.0 Å, Ta at 2.1 Å", "on_the_relaxed_bare_face": "each element's outermost atom lies at a depth of 0.0 Å for Sb and 1.0 Å for Ta", "bare_work_function_eV": 4.89}, "film": {"formula": "Sc2C", "space_group": "P-3m1", "lattice_lengths_A": [3.322, 3.322, 5.645], "face": "(0001)", "cells_in_the_ending": 1, "outer_planes_before_relaxing": "Sc, C at 1.2 Å, Sc at 2.5 Å", "on_the_relaxed_bare_face": "each element's outermost atom lies at a depth of 0.0 Å for Sc and 1.1 Å for C", "note": "The lattice lengths are the unstrained crystal's, and the bare levels the strained film's.", "bare_work_function_eV": 4.2}, "fit": "11 cells of Sc₂C(0001) on 4 of TaSb₂(20-1), with [14-50] along [1-32], in 106.3 Å² and 171 atoms; the film is strained by +4.0% and −2.9% in the plane and +0.3% along its normal", "values": {"work_of_separation_J_per_m2": 2.74, "shortest_distance_across_A": 2.75, "contact_potential_eV": -0.69}, "standard_errors": {}, "definitions": {"work_of_separation_J_per_m2": "The energy to part the interface into two relaxed slabs, with the film still strained.", "shortest_distance_across_A": "The shortest distance between an atom of the substrate and one of the film.", "contact_potential_eV": "The film's work function less the substrate's, on the bare faces that join."}, "search": ["the learned potential PET-MAD, with D3's dispersion, relaxed 32 placings, and has a work of separation of 2.94 J/m² for this one", "TaSb₂ ends, before relaxing and in one cell of its face, in Sb, Sb at 0.3 Å, Ta at 1.0 Å, Ta at 2.1 Å", "Sc₂C ends, before relaxing and in one cell of its face, in Sc, C at 1.2 Å, Sc at 2.5 Å"], "other_endings": [], "bonding": "shortest distance across 2.75 Å (Sc–Sb, the film's atom first); contacts within 1.17 times their covalent radii and 0.7 Å of both atoms' shortest: Sc–Sb 17.9 per nm² at 2.75–3.48 Å, Sc–Ta 3.8 per nm² at 3.49–3.61 Å", "structure": {"cell_A": [[-5.508, 7.234, 0.0], [-9.18, -7.234, 0.0], [0.0, 0.0, 43.2]], "symbols": "Sb Sb Ta Ta Sb Sb Sb Sb Ta Ta Sb Sb Sb Sb Ta Ta Sb Sb Sb Sb Ta Ta Sb Sb Sb Sb Ta Ta Sb Sb Sb Sb Ta Ta Sb Sb Sb Sb Ta Ta Sb Sb Sb Sb Ta Ta Sb Sb Sb Sb Ta Ta Sb Sb Sb Sb Ta Ta Sb Sb Sb Sb Ta Ta Sb Sb Sb Sb Ta Ta Sb Sb Sc C Sc Sc C Sc Sc C Sc Sc C Sc Sc C Sc Sc C Sc Sc C Sc Sc C Sc Sc C Sc Sc C Sc Sc C Sc Sc C Sc Sc C Sc Sc C Sc Sc C Sc Sc C Sc Sc C Sc Sc C Sc Sc C Sc Sc C Sc Sc C Sc Sc C Sc Sc C Sc Sc C Sc Sc C Sc Sc C Sc Sc C Sc Sc C Sc Sc C Sc Sc C Sc Sc C Sc Sc C Sc Sc C Sc", "substrate_atoms": 72, "positions_from_the_learned_potential_A": [[-5.51, -0.73, 7.23], [-11.02, 2.45, 7.48], [-3.68, -2.67, 8.35], [-11.02, 0.16, 9.41], [-9.19, 2.24, 9.96], [-5.51, -1.88, 10.38], [-3.67, -0.03, 12.32], [-9.18, 3.08, 12.65], [-5.51, -2.08, 13.28], [-9.18, 0.8, 14.43], [-11.02, 2.88, 15.07], [-3.67, -1.25, 15.39], [-9.19, 0.66, 17.34], [-5.53, -3.48, 17.7], [-3.64, -1.47, 18.29], [-11.06, 1.51, 19.4], [-9.16, 3.47, 20.32], [-5.57, -0.79, 20.28], [-1.84, -0.73, 7.23], [-7.35, 2.45, 7.48], [-5.51, 4.56, 8.35], [-7.35, 0.16, 9.41], [-5.51, 2.24, 9.96], [-7.35, 5.35, 10.38], [-5.51, 7.21, 12.32], [-5.51, 3.08, 12.65], [-7.34, 5.16, 13.28], [-5.51, 0.8, 14.43], [-7.34, 2.88, 15.07], [-5.51, 5.99, 15.39], [-5.51, 0.59, 17.32], [-7.33, 3.72, 17.71], [-5.48, 5.8, 18.3], [-7.25, 1.45, 19.39], [-5.51, 3.61, 20.2], [-1.86, -0.57, 20.4], [-12.86, -0.73, 7.23], [-3.68, 2.45, 7.48], [-11.02, -2.67, 8.35], [-3.68, 0.16, 9.41], [-1.84, 2.24, 9.96], [-12.85, -1.88, 10.38], [-11.02, -0.03, 12.32], [-11.02, -4.15, 12.65], [-12.85, -2.08, 13.28], [-1.84, 0.8, 14.43], [-3.67, 2.88, 15.07], [-11.02, -1.25, 15.39], [-1.85, 0.62, 17.35], [-3.63, 3.69, 17.76], [-10.98, -1.45, 18.31], [-3.77, 1.39, 19.44], [-10.96, -3.97, 20.34], [-12.72, -0.62, 20.37], [-9.19, -0.73, 7.23], [-9.18, -4.78, 7.48], [-7.35, -2.67, 8.35], [-9.18, -7.08, 9.41], [-7.35, -5.0, 9.96], [-9.18, -1.88, 10.38], [-7.34, -0.03, 12.32], [-7.34, -4.15, 12.65], [-9.18, -2.08, 13.28], [-12.85, 0.8, 14.43], [-9.18, -4.35, 15.07], [-7.34, -1.25, 15.39], [-12.82, 0.61, 17.32], [-9.21, -3.56, 17.75], [-7.43, -1.44, 18.29], [-9.13, -5.88, 19.41], [-7.4, -3.7, 20.29], [-9.23, -0.38, 20.41], [-4.66, 3.96, 35.97], [-5.56, 5.69, 34.81], [-6.63, 4.15, 33.54], [-5.47, 2.79, 30.62], [-6.37, 4.53, 29.38], [-7.43, 2.99, 28.15], [-6.32, 1.6, 25.25], [-7.19, 3.31, 23.97], [-8.25, 1.77, 22.67], [-7.67, 2.64, 35.97], [-8.57, 4.38, 34.81], [-9.63, 2.84, 33.54], [-8.48, 1.47, 30.62], [-9.37, 3.22, 29.38], [-10.44, 1.67, 28.15], [-9.29, 0.3, 25.17], [-10.18, 2.01, 23.89], [-11.23, 0.47, 22.7], [-10.67, 1.33, 35.97], [-6.07, -4.17, 34.81], [-12.63, 1.52, 33.54], [-11.48, 0.16, 30.62], [-6.87, -5.33, 29.38], [-13.44, 0.36, 28.15], [-12.32, -0.98, 25.18], [-13.21, 0.7, 23.89], [-5.16, 6.36, 22.73], [-1.83, 1.98, 35.97], [-11.91, -3.51, 34.81], [-3.79, 2.18, 33.54], [-2.64, 0.82, 30.62], [-3.53, 2.56, 29.38], [-4.59, 1.02, 28.15], [-3.4, -0.39, 25.24], [-4.3, 1.37, 24.09], [-5.36, -0.12, 22.91], [-4.83, 0.67, 35.97], [-5.73, 2.4, 34.81], [-6.79, 0.87, 33.54], [-5.64, -0.5, 30.62], [-6.54, 1.24, 29.38], [-7.6, -0.3, 28.15], [-6.43, -1.73, 25.22], [-7.34, 0.04, 23.99], [-8.33, -1.56, 22.81], [-7.83, -0.65, 35.97], [-8.74, 1.09, 34.81], [-9.8, -0.45, 33.54], [-8.64, -1.81, 30.62], [-9.54, -0.07, 29.38], [-10.6, -1.61, 28.15], [-9.45, -3.0, 25.2], [-10.34, -1.26, 23.98], [-11.47, -2.73, 22.81], [-10.84, -1.96, 35.97], [-11.74, -0.23, 34.81], [-12.8, -1.77, 33.54], [-11.65, -3.13, 30.62], [-12.54, -1.39, 29.38], [-4.43, 4.31, 28.15], [-3.24, 2.94, 25.25], [-4.21, 4.66, 24.01], [-5.21, 3.04, 22.88], [-13.68, 0.01, 35.97], [-9.07, -5.49, 34.81], [-0.95, 0.21, 33.54], [-5.31, 6.08, 30.62], [-0.69, 0.59, 29.38], [-1.76, -0.96, 28.15], [-6.14, 4.88, 25.21], [-1.52, -0.61, 24.01], [-8.09, 5.06, 22.77], [-1.99, -1.3, 35.97], [-2.89, 0.43, 34.81], [-3.95, -1.11, 33.54], [-8.31, 4.76, 30.62], [-3.7, -0.73, 29.38], [-4.76, -2.27, 28.15], [-9.13, 3.54, 25.17], [-4.5, -1.93, 23.98], [-5.57, -3.45, 22.69], [-5.0, -2.62, 35.97], [-5.9, -0.88, 34.81], [-6.96, -2.42, 33.54], [-5.81, -3.79, 30.62], [-6.7, -2.04, 29.38], [-7.76, -3.59, 28.15], [-6.61, -5.01, 25.14], [-7.51, -3.28, 24.0], [-8.63, -4.78, 22.71], [-8.0, -3.94, 35.97], [-8.9, -2.2, 34.81], [-9.96, -3.74, 33.54], [-8.81, -5.1, 30.62], [-9.71, -3.36, 29.38], [-10.77, -4.9, 28.15], [-9.61, -6.28, 25.17], [-10.53, -4.53, 23.98], [-2.4, 1.18, 22.74]], "relaxed_positions_A": [[-5.51, -0.73, 7.23], [-11.02, 2.45, 7.48], [-3.68, -2.67, 8.35], [-11.02, 0.16, 9.41], [-9.19, 2.24, 9.96], [-5.51, -1.88, 10.38], [-3.67, -0.03, 12.32], [-9.18, 3.08, 12.65], [-5.51, -2.08, 13.28], [-9.18, 0.8, 14.43], [-11.02, 2.88, 15.07], [-3.67, -1.25, 15.39], [-9.18, 0.64, 17.36], [-5.52, -3.5, 17.74], [-3.66, -1.47, 18.34], [-11.02, 1.49, 19.44], [-9.15, 3.43, 20.4], [-5.56, -0.76, 20.33], [-1.84, -0.73, 7.23], [-7.35, 2.45, 7.48], [-5.51, 4.56, 8.35], [-7.35, 0.16, 9.41], [-5.51, 2.24, 9.96], [-7.35, 5.35, 10.38], [-5.51, 7.21, 12.32], [-5.51, 3.08, 12.65], [-7.34, 5.16, 13.28], [-5.51, 0.8, 14.43], [-7.34, 2.88, 15.07], [-5.51, 5.99, 15.39], [-5.51, 0.58, 17.35], [-7.32, 3.71, 17.74], [-5.47, 5.8, 18.35], [-7.28, 1.43, 19.43], [-5.52, 3.58, 20.26], [-1.84, -0.6, 20.43], [-12.86, -0.73, 7.23], [-3.68, 2.45, 7.48], [-11.02, -2.67, 8.35], [-3.68, 0.16, 9.41], [-1.84, 2.24, 9.96], [-12.85, -1.88, 10.38], [-11.02, -0.03, 12.32], [-11.02, -4.15, 12.65], [-12.85, -2.08, 13.28], [-1.84, 0.8, 14.43], [-3.67, 2.88, 15.07], [-11.02, -1.25, 15.39], [-1.84, 0.6, 17.37], [-3.62, 3.68, 17.8], [-11.0, -1.44, 18.37], [-3.72, 1.36, 19.47], [-10.98, -4.02, 20.41], [-12.74, -0.6, 20.42], [-9.19, -0.73, 7.23], [-9.18, -4.78, 7.48], [-7.35, -2.67, 8.35], [-9.18, -7.08, 9.41], [-7.35, -5.0, 9.96], [-9.18, -1.88, 10.38], [-7.34, -0.03, 12.32], [-7.34, -4.15, 12.65], [-9.18, -2.08, 13.28], [-12.85, 0.8, 14.43], [-9.18, -4.35, 15.07], [-7.34, -1.25, 15.39], [-12.83, 0.6, 17.35], [-9.2, -3.55, 17.78], [-7.41, -1.45, 18.35], [-9.15, -5.89, 19.45], [-7.38, -3.77, 20.36], [-9.22, -0.4, 20.47], [-4.45, 4.18, 36.13], [-5.36, 5.91, 34.97], [-6.42, 4.37, 33.7], [-5.27, 3.01, 30.78], [-6.16, 4.75, 29.54], [-7.22, 3.21, 28.31], [-6.31, 1.56, 25.35], [-7.18, 3.27, 24.05], [-8.26, 1.74, 22.77], [-7.46, 2.86, 36.13], [-8.36, 4.6, 34.97], [-9.42, 3.06, 33.7], [-8.27, 1.69, 30.78], [-9.17, 3.44, 29.54], [-10.23, 1.9, 28.31], [-9.29, 0.25, 25.27], [-10.19, 1.97, 24.0], [-11.24, 0.44, 22.79], [-10.46, 1.55, 36.13], [-5.86, -3.95, 34.97], [-12.43, 1.74, 33.7], [-11.27, 0.38, 30.78], [-6.66, -5.11, 29.54], [-13.23, 0.58, 28.31], [-12.31, -1.04, 25.27], [-13.2, 0.67, 23.99], [-5.15, 6.34, 22.82], [-1.62, 2.2, 36.13], [-11.7, -3.29, 34.97], [-3.58, 2.4, 33.7], [-2.43, 1.04, 30.78], [-3.32, 2.78, 29.54], [-4.39, 1.24, 28.31], [-3.4, -0.43, 25.33], [-4.28, 1.34, 24.13], [-5.37, -0.16, 23.0], [-4.62, 0.89, 36.13], [-5.52, 2.62, 34.97], [-6.58, 1.09, 33.7], [-5.43, -0.28, 30.78], [-6.33, 1.47, 29.54], [-7.39, -0.08, 28.31], [-6.43, -1.77, 25.32], [-7.34, 0.0, 24.07], [-8.33, -1.58, 22.89], [-7.63, -0.43, 36.13], [-8.53, 1.31, 34.97], [-9.59, -0.23, 33.7], [-8.44, -1.59, 30.78], [-9.33, 0.15, 29.54], [-10.39, -1.39, 28.31], [-9.45, -3.05, 25.29], [-10.33, -1.31, 24.05], [-11.47, -2.77, 22.89], [-10.63, -1.74, 36.13], [-11.53, -0.01, 34.97], [-12.59, -1.54, 33.7], [-11.44, -2.91, 30.78], [-12.34, -1.17, 29.54], [-4.22, 4.53, 28.31], [-3.24, 2.89, 25.34], [-4.2, 4.62, 24.07], [-5.22, 3.0, 22.97], [-13.47, 0.23, 36.13], [-8.86, -5.27, 34.97], [-0.74, 0.43, 33.7], [-5.1, 6.3, 30.78], [-0.49, 0.81, 29.54], [-1.55, -0.74, 28.31], [-6.13, 4.85, 25.31], [-1.51, -0.66, 24.09], [-8.07, 5.01, 22.86], [-1.78, -1.08, 36.13], [-2.69, 0.65, 34.97], [-3.75, -0.89, 33.7], [-8.1, 4.98, 30.78], [-3.49, -0.51, 29.54], [-4.55, -2.05, 28.31], [-9.13, 3.51, 25.26], [-4.49, -1.96, 24.05], [-5.56, -3.49, 22.79], [-4.79, -2.4, 36.13], [-5.69, -0.66, 34.97], [-6.75, -2.2, 33.7], [-5.6, -3.57, 30.78], [-6.49, -1.82, 29.54], [-7.56, -3.37, 28.31], [-6.61, -5.04, 25.24], [-7.5, -3.3, 24.08], [-8.62, -4.82, 22.81], [-7.79, -3.72, 36.13], [-8.69, -1.98, 34.97], [-9.76, -3.52, 33.7], [-8.6, -4.88, 30.78], [-9.5, -3.14, 29.54], [-10.56, -4.68, 28.31], [-9.61, -6.32, 25.26], [-10.52, -4.56, 24.06], [-2.38, 1.13, 22.82]], "largest_force_eV_per_A": 0.063}, "notes_on_the_results": {"warnings": ["TaSb₂ has few states at its Fermi level, which its faces, strain or doping can therefore move, and it's calculated without spin–orbit coupling.", "The joined cell has rearranged, moving an atom of Sc in Sc₂C by 1.9 Å, and another search could end elsewhere.", "Alone, the slab of Sc₂C has rearranged, moving an atom of Sc by 1.6 Å, much as in the joined cell. Its bare levels are that slab's, and the work is measured against it."]}, "run_times": ["structure search with the learned potential PET-MAD and D3 (171 atoms): 212 s on 16 vCPUs (AMD EPYC).", "r²SCAN+rVV10 relaxation of a slab in our DFT code, 2 runs (72 to 171 atoms): 167 to 1,620 s each on 16 vCPUs (Intel Xeon).", "r²SCAN+rVV10 single point of a slab in our DFT code (171 atoms): 606 s on 60 vCPUs (AMD EPYC).", "r²SCAN+rVV10 single point of a slab in our DFT code (72 atoms): 328 s on 16 vCPUs (Intel Xeon).", "r²SCAN+rVV10 relaxation of a slab in our DFT code (99 atoms): 453 s on 16 vCPUs (Intel Xeon).", "r²SCAN+rVV10 single point of a slab in our DFT code (99 atoms): 891 s on 16 vCPUs (Intel Xeon)."]}